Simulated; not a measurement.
{"step": "CH2CHCHCH2* + O* → CH2CHCHCH* + OH*", "face": "Ir(100)", "about": "Part of a network of reactions for the thermal atomic layer deposition of Ir on itself. The slab was cut from the crystal at rev-vdW-DF2's lattice (a = 3.859 Å), and is 7.7 Å thick, with its lowest 60% of atoms held. In rev-vdW-DF2 its surface energy is 22% above that of the lowest face that was tried, (111). In rev-vdW-DF2's tests of this slab with Cl, CO and an adatom, a finer k-mesh than the energies' moved an energy of adsorption by up to 0.009 eV (0.5%), a wider cell (where the site was the same) by 0.02 eV (0.9%), and more held layers by 0.06 eV (3.3%), where the percentages are of those energies' mean size. This face is as it was cut. A real clean Ir(100) takes on a denser, nearly hexagonal top layer, which many adsorbates undo, and which wasn't calculated.", "method": "Plane-wave PAW DFT in our DFT code. rev-vdW-DF2 made the structures and vibrations, from starts that learned potentials proposed, and r²SCAN+rVV10, optB88-vdW and RPBE are single points on those structures. optB88-vdW is close kin to rev-vdW-DF2, so their agreement shows little, and RPBE has no dispersion, so it binds large fragments too weakly. A star marks what is adsorbed. Each fragment is alone in its cell on a clean face, where a film that grows is crowded and rough. Energies are electronic, with no zero-point energy unless they say so. The slab is Ir80, with its lowest 48 atoms held, in a cell of 1.19 nm² by 25 Å, with a dipole correction. Its k-mesh is 2×2 shifted for structures and 3×3 shifted for energies, which are extrapolated from a Gaussian smearing of 0.2 eV. Each energy had a search for lower electronic states. rev-vdW-DF2's also tested for a magnet, and the other methods have spin only where it found one. Wavenumbers are with the slab held still, so by the reduced mass the stretch of a bond to one of its atoms is too low, by up to about half where that atom is much the lighter. Reactants and products are each at their lowest found, and apart, from runs that aren't among those timed here. Atoms count as bonded within 1.22 times the sum of their covalent radii plus 0.1 Å, and hollows of different stacking aren't told apart.", "search": "The learned potential PET-MAD began 18 scans and 40 guesses with the bonds half made, and refined the lowest, which it also tried at 24 other places. Another learned potential climbed from 32 copies of the lowest tops. DFT tried 3 of the lowest paths, and a lower one may exist. Moves between sites and conformers are taken to be faster than the step. One calculator jumped between all these structures, which is the likely cause of any warning on its trajectory's energy.", "known_errors": ["Against 15 barriers of small molecules on Ru, Rh, Ir and NiAl, derived from measurements (three are those of functionals that match molecular beams, one of them RPBE), the mean absolute error was 0.41 eV (46% of the mean size) in rev-vdW-DF2, 0.50 (55%) in r²SCAN+rVV10, 0.35 (39%) in optB88-vdW and 0.16 (18%) in RPBE. On average rev-vdW-DF2 put the 7 from the gas 0.56 eV (77%) too low, the 5 splittings on the surface 0.29 eV (31%) too low and the 3 recombinations 0.28 eV (22%) too high. In rev-vdW-DF2, 29 differences between them of over 0.2 eV (0.87 on average) were 58% off, and 86% had the right sign. So rev-vdW-DF2 missed our pass mark (0.2 eV and 25%, with differences under 50% off and 85% right in sign). RPBE met it. Trends between faces are barely tested. No measured case had a halogen, a precursor or a large ligand, or was on Mo or a silicide.", "A random 162 steps were searched again on PET-MAD alone, about three times as hard and from another seed. In rev-vdW-DF2 its top was over 0.1 eV lower (about 14% of a typical barrier) in 24, and that much higher in 11. Only 10 of the lower ones were converged saddles that lead to the products, and those were at most 0.5 eV lower.", "As a test of the program alone, VASP made r²SCAN+rVV10 single points on the same structures for 1099 steps of smaller fragments without spin. Its barriers differed from our DFT code's by a mean 0.004 eV (0.6% of their mean size), and by at most 0.03."], "outcome": "The top is a saddle that was converged on DFT's forces, with a negative curvature along its mode. DFT relaxations from its two sides gave the structures before and after it. Those could stop at 0.05 eV/Å, so either may be a shelf and no true minimum.", "top_above_the_reactants_eV": {"rev-vdW-DF2": 0.95, "r²SCAN+rVV10": 0.91, "optB88-vdW": 1.1, "RPBE": 1.12, "range": "0.21 eV, 21% of their mean size (0.19 eV without RPBE)"}, "reaction_energy_eV": {"rev-vdW-DF2": -0.32, "r²SCAN+rVV10": -0.42, "optB88-vdW": -0.24, "RPBE": -0.24, "range": "0.18 eV, 59% of their mean size (0.18 eV without RPBE)", "signs": "agree"}, "rates": {"about": "By transition-state theory, at kT/h over the highest in free energy of the top and the two sides, with no tunnelling, diffusion or count of equivalent paths. Where two fragments meet, a constant is per site, and is to be multiplied by both coverages. The adsorbate's atoms vibrate harmonically on a rigid slab, with imaginary modes and those under 50 cm⁻¹ raised to that, which understates the entropy of what is loosely bound.", "°C": [200, 300, 400], "forward": {"rev-vdW-DF2_zero_point_change_to_the_top_eV": -0.21, "rev-vdW-DF2_prefactor_over_the_top_at_300_°C_per_s": "1.6e+12", "log10_rate_constant_per_s": {"rev-vdW-DF2": [4.3, 5.7, 6.7], "r²SCAN+rVV10": [4.7, 6.0, 7.0], "optB88-vdW": [2.7, 4.4, 5.6], "RPBE": [2.5, 4.2, 5.4], "range": [2.2, 1.8, 1.6], "range_without_RPBE": [2.0, 1.6, 1.4]}}, "backward": {"rev-vdW-DF2_zero_point_change_to_the_top_eV": -0.2, "rev-vdW-DF2_prefactor_over_the_top_at_300_°C_per_s": "4.2e+12", "log10_rate_constant_per_s": {"rev-vdW-DF2": [1.2, 3.3, 4.7], "r²SCAN+rVV10": [0.6, 2.7, 4.2], "optB88-vdW": [0.5, 2.7, 4.2], "RPBE": [0.2, 2.4, 4.0], "range": [1.0, 0.9, 0.7], "range_without_RPBE": [0.7, 0.6, 0.5]}}}, "in_rev-vdW-DF2": {"apart": {"CH2CHCHCH2*": "C to 1 Ir (×4)", "O*": "O to 2 Ir", "CH2CHCHCH*": "C to 2 Ir; C to 1 Ir (×3)", "OH*": "O to 2 Ir"}, "along_the_path": {"before": {"eV_against_the_top_on_the_structures_mesh": -0.79, "parting_C1–H2_Å": 1.09, "forming_H2–O11_Å": 2.2, "bonded": "C to 2 Ir; C to 1 Ir (×3); O to 2 Ir"}, "top": {"eV_against_the_top_on_the_structures_mesh": 0.0, "parting_C1–H2_Å": 1.47, "forming_H2–O11_Å": 1.14, "bonded": "C to 2 Ir; H to 1 Ir; C to 1 Ir (×3); O to 2 Ir"}, "after": {"eV_against_the_top_on_the_structures_mesh": -1.0, "parting_C1–H2_Å": 2.37, "forming_H2–O11_Å": 0.98, "bonded": "C to 2 Ir; C to 1 Ir (×3); O to 2 Ir"}}, "at_the_top": {"bonds_to_the_slab_Å": {"C1–Ir(s)": [2.06, 2.25], "H3–Ir(s)": [1.85], "C4–Ir(s)": [2.29], "C6–Ir(s)": [2.18], "C8–Ir(s)": [2.12], "O11–Ir(s)": [2.04, 2.05]}, "own_bonds_Å": {"C1–H3": 1.19, "C1–C4": 1.43, "C4–C6": 1.47, "C6–C8": 1.49}, "bader_charge_e": -0.83, "bader_charges_e": {"C1": -0.42, "C4": -0.07, "C6": -0.08, "C8": -0.11, "O11": -0.89}, "work_function_eV": {"clean": 5.81, "with_it": 5.15}, "d_band_centre_of_the_bonded_atoms_when_clean_eV": -2.02, "largest_move_of_a_slab_atom_Å": 0.12, "wavenumbers_cm-1": "892i 151 172 206 300 356 365 453 459 488 525 552 578 714 766 798 872 898 1025 1047 1056 1088 1160 1249 1299 1316 1338 1397 2066 2956 2988 3022 3039", "structure_Å": "C1 0.00 0.00 1.68; H2 -0.02 1.45 1.86; H3 1.18 -0.02 1.87; C4 -0.84 -1.08 2.10; H5 -1.73 -0.82 2.68; C6 -0.49 -2.51 2.08; H7 -1.15 -3.13 2.69; C8 0.95 -2.89 2.09; H9 1.11 -3.90 2.47; H10 1.62 -2.18 2.60; O11 0.10 2.54 1.53; Ir(s) -1.31 -0.09 0.09; Ir(s) 1.57 -0.13 0.07; Ir(s) -1.24 -2.84 0.06; Ir(s) 1.49 -2.86 0.03; Ir(s) -1.32 2.68 0.06; Ir(s) 1.54 2.65 0.08"}}, "run_times": ["a search for a fragment's poses with the learned potential PET-MAD (90 atoms): 621 s on 16 vCPUs (AMD EPYC).", "a search for a step's saddles with the learned potential PET-MAD (91 atoms): 2,905 s on 16 vCPUs (Intel Xeon).", "rev-vdW-DF2 search for a saddle and its ends in our DFT code, with the learned potential PET-MAD choosing the steps, 2 runs (91 atoms): 514 to 624 s each on 16 vCPUs (AMD EPYC).", "rev-vdW-DF2 relaxation of a slab in our DFT code (80 atoms): 58 s on 16 vCPUs (Intel Xeon).", "rev-vdW-DF2 single point on a slab in our DFT code, with a search for lower electronic states, 3 runs (80 to 91 atoms): 29 to 811 s each on 16 vCPUs (AMD EPYC, Intel Xeon).", "r²SCAN+rVV10 single point on a slab in our DFT code, with a search for lower electronic states, 2 runs (80 to 91 atoms): 193 to 430 s each on 16 vCPUs (AMD EPYC, Intel Xeon).", "optB88-vdW single point on a slab in our DFT code, with a search for lower electronic states, 2 runs (80 to 91 atoms): 49 to 76 s each on 16 vCPUs (AMD EPYC).", "RPBE single point on a slab in our DFT code, with a search for lower electronic states, 2 runs (80 to 91 atoms): 56 to 103 s each on 16 vCPUs (AMD EPYC, Intel Xeon).", "searches for saddles and their ends with a learned potential, and not DFT (91 atoms): 17 s on one shared H100.", "rev-vdW-DF2 force constants of an adsorbate by finite differences in our DFT code, 2 runs (91 atoms): 709 to 1,869 s each on 16 vCPUs (AMD EPYC, Intel Xeon)."]}